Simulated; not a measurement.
{"reaction": "ZnMe(OtBu) → Zn(OtBu) + Me", "what": "Loss of Me from (tert-butoxo)(methyl)zinc as a radical, in the gas", "ligands": {"Me": "methyl", "OtBu": "tert-butoxo"}, "about": "Each species is calculated as one uncharged molecule in vacuum, in its lowest form found, whatever its form in a real solid, liquid or vapour. Molecules are chosen to fill series, and some have never been made.", "series": ["Loss of X from Zn(OtBu)X as a radical, in the gas", "Loss of Me from ZnMeZ as a radical, in the gas"], "method": {"program": "The DFT code, in Gaussian basis sets, with all electrons and scalar relativity (X2C).", "structures": "Shapes, conformers and spins were searched with the learned potential OrbMol-v2. The lowest few of each spin were then relaxed in PBE0-D3(BJ), which also gave the harmonic vibrations. That used x2c-TZVPPall on C and H, and the energies' basis on other atoms.", "energies": "Single points on those structures, each with a search for lower electronic states, in x2c-TZVPPall (quadruple zeta from K on) with added diffuse functions, and with no counterpoise correction. Open shells are unrestricted, and so is a singlet where that lowers it. Each species has the spin that is lowest in ωB97M-V, which is the main method. ωB97M(2) is a double hybrid.", "CCSD(T)": "On restricted Hartree–Fock orbitals, in x2c-TZVPPall, plus MP2's change on going to x2c-QZVPPall with added diffuse functions. Hf to Hg instead have cc-pwCVTZ-PP and cc-pwCVQZ-PP, with core potentials. The valence is correlated, with any shells just under it, and the rest is frozen. It isn't extrapolated to a complete basis.", "thermal_terms": "An ideal gas at 1 bar, of rigid rotors with PBE0-D3(BJ)'s unscaled harmonic vibrations. The entropy of modes under about 100 cm⁻¹ is damped by Grimme's formula. Only one conformer counts, so entropies and free energies of floppy molecules are rough. All the methods share these terms, and the spin–orbit shift.", "charges_and_bond_orders": "Intrinsic charges and spin populations come from the DFT code's own form of intrinsic atomic orbitals, and bond orders are Wiberg–Mayer indices in similar orbitals.", "spin_orbit_coupling": "Only degenerate radicals' first-order lowering is counted, from their PBE0 orbitals, or for a free atom from the DFT code's built-in PBE atom."}, "check_against_measurements": "Bonds like this one missed the check: ωB97M-V puts the first bonds of ZnEt2, CdMe2 and HgMe2 15 to 26% over their measured values, and CCSD(T) is high too. On 36 measured main-group bond enthalpies (nearly all to H, halogens or alkyls, and none of them to Ga or In), ωB97M-V is off by a mean of 10 kJ/mol (3.1%), and passes the marks that were set beforehand.", "check_of_the_search": "Of 139 random reactions that were searched again, with 2.5 times the effort and other random starts, 0 of 263 species and 2 of 32 saddles came out over 4 kJ/mol lower. The largest fall in a barrier was 41 kJ/mol (13%). The reaction enthalpies moved by a mean of 0.1 kJ/mol (0.04%). That leaves out 1 whose repeat hadn't ended.", "products_less_reactants": {"enthalpy_at_298_K_kJ_per_mol": {"ωB97M-V": 319.4, "PBE0-D3(BJ)": 305.7, "r²SCAN-D4": 294.0, "ωB97M(2)": 320.9, "CCSD(T)": 323.8}, "agreement": "The 5 values agree on its sign. They span 30 kJ/mol, or 9% of ωB97M-V's.", "its_parts_kJ_per_mol": {"ωB97M-V electronic energy": 332.7, "spin–orbit shift": 0.0, "PBE0-D3(BJ) zero-point energy": -16.7, "heating to 298 K": 3.4}, "PBE0-D3(BJ)_entropy_at_298_K_J_per_mol_K": 144, "ωB97M-V_Gibbs_energy_at_1_bar_kJ_per_mol": {"298 K": 277, "500 K": 246, "700 K": 215}, "D3(BJ)_dispersion's_part_of_PBE0's_value_kJ_per_mol": 4.3}, "the_broken_bond_in_PBE0-D3(BJ)": {"ligand": "Me", "distances_Å": {"Zn–C": 1.905}, "bond_order": 0.67, "relaxed_force_constant_N_per_m": 244, "ligand's_intrinsic_charge_e": -0.52, "ligand's_Bader_charge_e": -0.34, "electronic_energy_to_part_the_unrelaxed_fragments_kJ_per_mol": 355, "their_relaxation_afterwards_kJ_per_mol": {"the rest": -2, "the ligand": -35}}, "ceilings_on_the_rate": {"method": "A rough ceiling, as no path was searched: the equilibrium constant, times the rate at which the two products would rejoin if every collision of hard spheres 5 Å across did so, and at most kT/h. A barrier to rejoining, a change of spin or the need to line up makes the real rate lower, perhaps by powers of ten. It's the forward rate alone, in the high-pressure limit, so a small molecule at a reactor's pressure can be far slower, and a surface far faster. The rates aren't checked against measurements, and an error of 10 kJ/mol changes one 8-fold at 300 °C. The methods share their entropies, whose error can be tenfold too, and isn't in the spread.", "200 °C": {"log10_of_the_rate_per_s": {"ωB97M-V": -17.6, "PBE0-D3(BJ)": -16.0, "r²SCAN-D4": -14.8, "ωB97M(2)": -17.7, "CCSD(T)": -18.0}, "spread_across_methods_in_powers_of_ten": 3.3, "in_ωB97M-V": {"set_by": "the products' parting", "ΔH_kJ_per_mol": 319, "log10_of_the_prefactor_of_exp(−ΔH/RT)_per_s": 17.7}}, "300 °C": {"log10_of_the_rate_per_s": {"ωB97M-V": -11.4, "PBE0-D3(BJ)": -10.1, "r²SCAN-D4": -9.1, "ωB97M(2)": -11.5, "CCSD(T)": -11.8}, "spread_across_methods_in_powers_of_ten": 2.7, "in_ωB97M-V": {"set_by": "the products' parting", "ΔH_kJ_per_mol": 319, "log10_of_the_prefactor_of_exp(−ΔH/RT)_per_s": 17.7}}, "400 °C": {"log10_of_the_rate_per_s": {"ωB97M-V": -7.0, "PBE0-D3(BJ)": -6.0, "r²SCAN-D4": -5.1, "ωB97M(2)": -7.2, "CCSD(T)": -7.4}, "spread_across_methods_in_powers_of_ten": 2.3, "in_ωB97M-V": {"set_by": "the products' parting", "ΔH_kJ_per_mol": 318, "log10_of_the_prefactor_of_exp(−ΔH/RT)_per_s": 17.6}}}, "species": [{"species": "ZnMe(OtBu)", "name": "(tert-butoxo)(methyl)zinc", "formula": "C5H12OZn", "spin": "singlet", "starts_relaxed": {"by the learned potential": 32, "by DFT, until clearly higher": 2}, "in_PBE0-D3(BJ)": {"bonds_to_the_centre": [{"ligand": "Me", "count": 1, "distances_Å": {"Zn–C": 1.905}, "bond_order": 0.67, "relaxed_force_constant_N_per_m": 244, "ligand's_intrinsic_charge_e": -0.52}, {"ligand": "OtBu", "count": 1, "distances_Å": {"Zn–O": 1.769}, "bond_order": 0.41, "relaxed_force_constant_N_per_m": 334, "ligand's_intrinsic_charge_e": -0.75}], "angles_degrees": {"C–Zn–O": [175]}, "centre's_charge_e": {"intrinsic": 1.27, "Bader": 0.99}, "dipole_moment_D": 1.27, "highest_filled_level_eV": -7.14, "orbital_gap_eV": 6.64, "zero_point_energy_kJ_per_mol": 421.8, "entropy_at_298_K_J_per_mol_K": 423, "strongest_harmonic_infrared_bands_[cm⁻¹,km/mol]": [[718, 60], [1016, 130], [1232, 148], [3103, 83], [3132, 66]], "atoms_Å": "Zn 0.000 0.000 0.000; C 0.531 -0.108 -1.827; H 0.807 -1.132 -2.085; H -0.285 0.200 -2.483; H 1.389 0.538 -2.020; C -2.720 0.612 1.756; C -1.337 0.815 2.366; C -1.353 0.407 3.834; C -0.921 2.277 2.237; O -0.396 -0.014 1.724; H -2.721 0.913 0.703; H -3.001 -0.441 1.812; H -3.481 1.203 2.270; H -1.632 -0.643 3.925; H -2.062 1.009 4.407; H -0.359 0.534 4.265; H 0.084 2.416 2.639; H -1.604 2.941 2.773; H -0.917 2.582 1.186"}}, {"species": "Zn(OtBu)", "name": "(tert-butoxo)zinc", "formula": "C4H9OZn", "spin": "doublet", "⟨S²⟩_in_ωB97M-V": 0.754, "starts_relaxed": {"by the learned potential": 24, "by DFT, until clearly higher": 1}, "in_PBE0-D3(BJ)": {"bonds_to_the_centre": [{"ligand": "OtBu", "count": 1, "distances_Å": {"Zn–O": 1.822}, "bond_order": 0.49, "relaxed_force_constant_N_per_m": 233, "ligand's_intrinsic_charge_e": -0.75}], "centre's_charge_e": {"intrinsic": 0.75, "Bader": 0.59}, "centre's_intrinsic_spin_population": 0.74, "dipole_moment_D": 1.22, "highest_filled_level_eV": -6.05, "orbital_gap_eV": 3.05, "zero_point_energy_kJ_per_mol": 326.9, "entropy_at_298_K_J_per_mol_K": 372, "strongest_harmonic_infrared_bands_[cm⁻¹,km/mol]": [[978, 55], [1220, 104], [3028, 43], [3103, 80], [3132, 61]], "atoms_Å": "Zn 0.000 0.000 0.000; C 2.118 2.490 -0.530; C 0.650 2.624 -0.921; C 0.461 2.249 -2.387; C 0.182 4.058 -0.689; O -0.156 1.813 -0.096; H 2.754 3.161 -1.112; H 2.246 2.720 0.529; H 2.466 1.466 -0.704; H 0.805 1.224 -2.565; H 1.025 2.909 -3.049; H -0.595 2.307 -2.654; H -0.873 4.151 -0.950; H 0.757 4.761 -1.294; H 0.299 4.322 0.363"}}, {"species": "Me", "name": "methyl radical", "formula": "CH3", "smiles": "[CH3]", "spin": "doublet", "⟨S²⟩_in_ωB97M-V": 0.753}], "run_times": ["search over shapes, conformers and spins, with the learned potential OrbMol-v2, 3 runs (4 to 19 atoms): 14 to 48 s each on 4 vCPUs (AMD EPYC, Intel Xeon).", "PBE0-D3(BJ) relaxations and vibrations, in the DFT code, 2 runs (15 to 19 atoms): 133 to 240 s each on 8 vCPUs (AMD EPYC, Intel Xeon).", "single points in four functionals, with PBE0's charges and bond orders, in the DFT code, 2 runs (15 to 19 atoms): 63 to 86 s each on 8 vCPUs (AMD EPYC).", "PBE0-D3(BJ) relaxations and vibrations, in the DFT code (4 atoms): 14 s on 4 vCPUs (Intel Xeon).", "single points in four functionals, with PBE0's charges and bond orders, in the DFT code (4 atoms): 15 s on 4 vCPUs (AMD EPYC).", "CCSD(T) in a triple-zeta basis, and MP2 in a quadruple-zeta one, in the DFT code (19 atoms): 378 s on 16 vCPUs (AMD EPYC).", "CCSD(T) in a triple-zeta basis, and MP2 in a quadruple-zeta one, in the DFT code, in which at least one calculation stopped for want of memory (15 atoms): 162 s on 16 vCPUs (Intel Xeon).", "CCSD(T) in a triple-zeta basis, and MP2 in a quadruple-zeta one, in the DFT code (15 atoms): 472 s on 32 vCPUs (AMD EPYC).", "CCSD(T) in a triple-zeta basis, and MP2 in a quadruple-zeta one, in the DFT code (4 atoms): 4 s on 4 vCPUs (AMD EPYC).", "PBE0-D3(BJ) single points of the two unrelaxed fragments, in the DFT code (15 atoms): 9 s on 4 vCPUs (AMD EPYC)."]}